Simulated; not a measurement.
{"formula": "Ba3(BO3)2", "space_group": "R-3c", "property": "orbital make-up of the electronic states", "method": {"name": "r²SCAN, with Löwdin's projections of the states", "program": "our DFT code", "known_error": "In our tests on 61 crystals, our DFT code and VASP agreed within 0.05 eV on a centre and 1 point on a share nine times in ten, but another choice of orbitals often changes a share by 10 to 60% of itself, and typically moves a centre by 0.1 eV, or by 0.3 for an early metal's d and 0.7 for a metal's p."}, "notes": ["Our DFT code projects the states on free atoms' orbitals, made orthogonal by Löwdin's method, and our own script averages over energy, so counts and shares are approximate.", "A shell's centre is the mean energy of the middle 80% of its filled states, over all its element's atoms, and its marks are the means around their 10% and 90% points. Its count includes its share of the bonds, so a formally empty shell has one too.", "What a shell has below the lowest energy that is counted, as in the 2s bands of N, O and F, is left out, so its count can be short.", "Energies are from the valence-band top, and states are counted down to −12 eV, or −17 for Ba 5p. A shell may have gaps between its marks, so its centre is a mean and needn't be a level. Weight in a distant band can pull a mark far out, and the centre too.", "The shares of the highest filled and the lowest empty state are means over any states that are degenerate with them. Those within 0.3 eV can differ, since a flatter band nearby can outweigh that state.", "The rest of the states lies in shells that aren't named, such as most elements' outer s, or in no orbital, as between the atoms. At the lowest empty state it is so large that the named shells are a poor description. Most metals' empty p shells aren't projected on, so their neighbours' counts and shares take in part of that weight.", "The empty d shell of Ba is projected on for the shares, and not for the counts.", "The d shell of Ba is wide enough to take in part of the neighbours' states, so its weight in the filled states can be too high.", "These states are calculated without spin–orbit coupling, which would split Ba 5p.", "The remaining notes are on the crystal's structure and ground state.", "The gap in r²SCAN is typically 20 to 30% too narrow, by our tests."], "caution": "The crystal's structure or ground state is in some doubt; see the notes after the results.", "values": {"filled_shells": {"Ba 5p": {"electrons_per_atom": 5.9, "centre_eV": -10.4, "lower_mark_eV": -10.8, "upper_mark_eV": -9.1}, "B 2p": {"electrons_per_atom": 1.0, "centre_eV": -3.43, "lower_mark_eV": -4.3, "upper_mark_eV": -2.5}, "O 2p": {"electrons_per_atom": 5.2, "centre_eV": -1.85, "lower_mark_eV": -4.5, "upper_mark_eV": -0.2}}, "shares_within_0.3_eV_of_the_valence_band_top_percent": {"O 2p": 90, "Ba 5d": 5, "the rest": 4}, "shares_within_0.3_eV_of_the_conduction_band_bottom_percent": {"Ba 5d": 78, "O 2p": 6, "B 2p": 1, "the rest": 15}, "shares_of_the_highest_filled_state_percent": {"O 2p": 94, "Ba 5d": 4, "the rest": 2}, "shares_of_the_lowest_empty_state_percent": {"Ba 5d": 4, "B 2p": 1, "O 2p": 1, "the rest": 93}}, "structure": {"cell": {"a": 9.518, "c": 13.515}, "sites": [["Ba", "18e", 0.3487, 0, 0.25], ["B", "12c", 0, 0, 0.114], ["O", "36f", 0.0059, 0.1491, 0.3864]], "relaxed_in": "r²SCAN", "starting_structure": "a calculated one from the Materials Project"}, "ground_state": {"method": "r²SCAN", "program": "our DFT code", "energy_above_hull_meV_per_atom": 7, "magnetic_order": "none"}, "notes_on_the_results": {"notes": ["The highest energy at which Ba 5p holds most of the states is −9.91 eV, and the next band begins 4.65 eV above that.", "The remaining notes are on the crystal's structure and ground state.", "The crystal lies 7 meV per atom above another structure of this formula, one from our own calculations in space group C2/c."]}, "run_times": {"this_property": ["Our DFT code, r²SCAN single point with density of states, 2 runs (22 atoms, 4×4×4 k-mesh, 8×8×8 k-mesh for the density of states): 22 s each on 16 vCPUs (AMD EPYC).", "Of these, the runs added for the analysis of the shells (methods run: r²SCAN) used 5.9 vCPU-minutes.", "Of these, the runs added for the analysis of the band edges (methods run: r²SCAN) used 5.9 vCPU-minutes.", "A calculation may also rest on runs that weren't added for it."]}}